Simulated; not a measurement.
{"formula": "HfZr2Zn6", "space_group": "P6/mmm", "property": "electric field gradients and quadrupole couplings", "method": {"name": "r²SCAN", "program": "dft", "known_error": "In our tests on 74 crystals, 83 quadrupole couplings of various elements lay typically 10% from the measured ones, and within 25% four times in five, though small ones can be far off."}, "notes": ["The gradients are for atoms at rest. Vzz is the tensor's principal value of largest size. A coupling is the size of eQVzz/h, for the isotope's tabulated quadrupole moment Q (Stone, IAEA, INDC(NDS)-0833, 2021).", "Spin–orbit coupling is left out, which can move the gradients at and beside Hf. In our tests it moved some heavy elements' by next to nothing, and Bi's in Bi₂Se₃ by over half."], "caution": "Some of these results are doubtful; see the notes after them.", "values": {"sites": {"Hf": {"Vzz_1e21_V_per_m2": -29.5, "asymmetry": 0.0, "isotope": "177Hf", "quadrupole_coupling_size_MHz": 2402, "highest_NQR_line_MHz": 515}, "Zr": {"Vzz_1e21_V_per_m2": -11.9, "asymmetry": 0.0, "isotope": "91Zr", "quadrupole_coupling_size_MHz": 50.7, "highest_NQR_line_MHz": 15.2}, "Zn": {"Vzz_1e21_V_per_m2": 5.37, "asymmetry": 0.06, "Vzz_axis": "along c", "isotope": "67Zn", "quadrupole_coupling_size_MHz": 15.9, "highest_NQR_line_MHz": 4.75}}}, "structure": {"cell": {"a": 7.401, "c": 3.195}, "sites": [["Hf", "1a", 0, 0, 0], ["Zr", "2c", "1/3", "2/3", 0], ["Zn", "6k", 0.3325, 0, 0.5]], "relaxed_in": "r²SCAN", "starting_structure": "a calculated one from the Alexandria database"}, "ground_state": {"method": "r²SCAN", "program": "dft", "energy_above_hull_meV_per_atom": 19, "magnetic_order": "none"}, "notes_on_the_results": {"notes": ["At Hf and Zr, a coarser mesh of k-points may change the gradient by up to a quarter, or by 0.04 × 10²¹ V/m² where it is small."]}, "run_times": {"this_property": ["r²SCAN single point with electric field gradients (9 atoms, 3,146 k-points): 14 s on 16 vCPUs (AMD EPYC).", "r²SCAN single point with electric field gradients (9 atoms, 1,620 k-points): 33 s on 4 vCPUs (AMD EPYC).", "Together these used 5.9 vCPU-minutes."]}}